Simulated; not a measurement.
{"formula": "CuFeI4", "space_group": "I-4", "property": "magnetic ground state among collinear orders", "method": {"name": "r²SCAN+U+rVV10 (U = 2.5 eV on Fe)", "program": "dft", "known_error": "On oxides and halides with a U in our tests, it told rightly whether a magnet has a net moment or is an antiferromagnet in 158 of 184, missed measured ordered moments by 0.3 μB on average, and gave an order to 10 of 11 that really have none. Its competing phases and elements may have used any of our builds. Put on one zero, their energies agreed within 0.13 meV per atom in nine of ten, but about one magnetic run in fifty ended in another state."}, "notes": ["The moments are spins alone, and a site's is that within a sphere whose radius is about 0.4 of its atom's shortest bond.", "The values with spin–orbit coupling rest on a further run, with no atom moved and the spins started along c. All the others leave it out.", "Another structure of this formula, one from our own calculations in space group I222, lies 14 meV per atom below the crystal.", "r²SCAN binds monovalent Cu in halides too weakly against divalent Cu and the metal, by 0.3 to 0.5 eV for each Cu atom in our tests against measurement. So it makes the real CuCl, CuBr and CuI unstable, and halides with less Cu too stable.", "In our tests on five chlorides and bromides, the gap in r²SCAN with a U was up to 1.5 eV too narrow.", "With spin–orbit coupling a gap in r²SCAN+U+rVV10 is usually too narrow, so it needn't be nearer the real one than the gap without."], "caution": "Some of these results are doubtful; see the notes after them.", "structure": {"cell": {"a": 6.058, "c": 11.436}, "sites": [["Cu", "2a", 0, 0, 0], ["Fe", "2c", 0, 0.5, 0.25], ["I", "8g", 0.2515, 0.2529, 0.1242]], "relaxed_in": "r²SCAN+U+rVV10 (U = 2.5 eV on Fe)", "starting_structure": "a calculated one, made by putting other elements into a structure from the Materials Project or the Crystallography Open Database and relaxing it with the learned potential PET-OMat"}, "values": {"magnetic_order": "antiferromagnetic", "kind_of_order_is_decided_in_this_method": true, "net_moment_μB_per_formula_unit": 0.0, "site_moments_μB": {"Fe": [3.77, -3.77], "I": [0.1, -0.1]}, "with_spin_orbit": {"sizes_of_spin_moments_μB": {"Fe": 3.75}}, "without_it_on_the_same_k_points": {"sizes_of_spin_moments_μB": {"Fe": 3.77}}, "list_of_orders": [{"order": "the ground state's order (spins opposed in none of the Fe–Fe pairs at 6.06 Å and all at 7.14 Å)", "energy_meV_per_magnetic_atom": -24}, {"order": "spins opposed in half of the Fe–Fe pairs at 6.06 Å and half at 7.14 Å", "energy_meV_per_magnetic_atom": -21}, {"order": "spins opposed in all of the Fe–Fe pairs at 6.06 Å and half at 7.14 Å", "energy_meV_per_magnetic_atom": -15.6}, {"order": "parallel spins", "energy_meV_per_magnetic_atom": 0}]}, "ground_state": {"method": "r²SCAN+U+rVV10", "program": "dft", "energy_above_hull_meV_per_atom": 56}, "notes_on_the_results": {"notes": ["By their coarse meshes of k-points, the list's energies can be several meV off.", "Spins are parallel out to 6.06 Å, and opposed in all of the Fe–Fe pairs at 7.14 Å and in none at 8.57 Å. The spins form alternating (001) layers, 5.7 Å apart. With its spins parallel, the net moment is 5.00 μB per formula unit, which counts the spin outside the spheres too.", "This is the lowest state found from five collinear starts. The list's distances and energies, per Fe, are from rougher runs with fewer k-points, on the structure relaxed from parallel spins. With the full k-points, and relaxed only where that promised a gain, this state lies 24 meV per Fe below parallel spins. Relaxing this order promised next to no gain, so its structure is the one to which the parallel start relaxed. The list leaves out the state without moments, which lies at +3287."]}}